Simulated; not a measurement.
{"formula": "TiFeRhAl", "space_group": "F-43m", "property": "point defect", "of": {"defect": "Rh vacancy"}, "method": {"name": "r²SCAN supercell at one k-point, searched from several starting structures in PBEsol, corrected for its size, and set against HSE06's band edges", "program": "VASP 6.6.1, with our DFT code for the band edges and the permittivity, and pydefect 0.10.1 for the correction"}, "notes": ["Charges from +3 to −3 were calculated, in a supercell of 64 atoms whose images lie 10.3 Å apart. There, at one mean-value k-point, away from Γ, VASP relaxed eleven defect structures with PBEsol, and then, with r²SCAN, the best at each charge that the defect held. A relaxation stops, often at its first step in the second functional, once it is predicted to gain under 4 meV more in the first or 8 meV in the second, and that gain is counted. One that runs out of steps may have up to 50 meV left. The size correction (after Kumagai and Oba) uses a static permittivity of 54. Across a direct gap of only 0.40 eV that permittivity may be too large, and so the correction too small.", "This method can miss carriers that trap themselves on low-spin Co in its oxides, so it may miss one on Fe and Rh here, and a shallow level may in truth be deep.", "HSE06 may make the gap of a non-magnetic compound of Fe far too wide, as it does pyrite's by over 1 eV, so levels may lie nearer one edge or both than is given. The edges' error also passes into the formation energies of charged states, and of those with a shallow or localised carrier.", "The remaining notes are on the crystal's structure and ground state.", "In an intermetallic compound, boride, carbide or silicide of a transition metal, the gap in r²SCAN can be too wide as well as too narrow."], "structure": {"cell": {"a": 5.924}, "sites": [["Ti", "4a", 0, 0, 0], ["Fe", "4c", 0.25, 0.25, 0.25], ["Rh", "4d", 0.75, 0.75, 0.75], ["Al", "4b", 0.5, 0.5, 0.5]], "relaxed_in": "r²SCAN", "starting_structure": "a calculated one from the Open Quantum Materials Database"}, "values": {"host_band_gap_eV": 1.29, "stable_charges": [0, -1, -2, -3], "transition_levels": [{"charges": "0/-1", "above_valence_band_eV": 0.0, "below_conduction_band_eV": 1.29, "kind": "shallow acceptor"}, {"charges": "-1/-2", "above_valence_band_eV": 0.01, "below_conduction_band_eV": 1.28, "kind": "shallow acceptor"}, {"charges": "-2/-3", "above_valence_band_eV": 0.02, "below_conduction_band_eV": 1.27, "kind": "shallow acceptor"}], "formation_energy_with_fermi_level_at_valence_band_top_eV": {"0": 2.56, "-1": 2.56, "-2": 2.57, "-3": 2.59}, "formation_energy_with_fermi_level_in_mid_gap_eV": 0.65, "growth_for_these_energies": {"favours_the_defect": "most", "chemical_potentials_from_elements_at_0_K_eV": {"Rh": -1.73}, "in_equilibrium_with": ["solid RhAl from the Materials Project", "solid Ti₂Fe₃Al (structure by analogy)", "solid Ti₈Rh₇Al₁₅ from the Materials Project"]}, "opposite_growth": {"chemical_potentials_from_elements_at_0_K_eV": {"Rh": -1.48}, "in_equilibrium_with": ["solid RhAl from the Materials Project", "solid TiFe₂ (structure by analogy)", "solid Rh₂TiAl from OQMD"], "adds_to_formation_energy_eV": 0.25}}, "ground_state": {"method": "r²SCAN", "program": "our DFT code", "energy_above_hull_meV_per_atom": 0, "magnetic_order": "none"}, "notes_on_the_results": {"notes": ["Aligned by the mean electrostatic potential, HSE06's valence-band top lies 0.39 eV below r²SCAN's, and its conduction-band bottom 0.53 eV above r²SCAN's, whose gap is 0.37 eV with the supercell's settings. Unless it is said below, a deep level stays put while those edges move, so its depth changes by that edge's shift.", "The level (0/−1) is shallow: no deeper state of its hole was found by a search that began in PBEsol, and a hydrogen-like model with a calculated band mass of 0.55 free-electron masses binds it by under 0.01 eV. The level (−1/−2) is shallow: no deeper state of its hole was found by a search that began in PBEsol, and a hydrogen-like model with a calculated band mass of 0.55 free-electron masses binds it by roughly 0.01 eV. The level (−2/−3) is shallow: no deeper state of its hole was found by a search that began in PBEsol, and a hydrogen-like model with a calculated band mass of 0.55 free-electron masses binds it by roughly 0.023 eV.", "At a charge of −3, its 4 nearest Ti (at first 2.57 Å away) move about 0.2 Å inwards, its 4 nearest Al (at first 2.57 Å away) move about 0.05 Å inwards, and its 6 nearest Fe (at first 2.96 Å away) move about 0.05 Å outwards.", "With the Fermi level less than 0.43 eV below the conduction-band bottom its energy is below zero, so it would form until it had pushed the Fermi level back."], "on_the_method": {"known_error": "This sort of defect wasn't checked systematically, but donors' levels deeper than 0.1 eV were 0.4 eV from measured ones on average, and anion vacancies' 0.6 eV; formation energies were 0.5 eV off for Schottky and Frenkel pairs, nearly all in halides, and a like calculation of neutral oxygen vacancies was 0.8 eV off."}}, "run_times": {"this_property": ["Our DFT code, r²SCAN single point (4 atoms, 6×6×6 k-mesh): 3 s on 4 vCPUs (AMD EPYC).", "Our DFT code, HSE06 single point with band energies (4 atoms, 7×7×7 k-mesh, bands at 3 k-points): 51 s on 16 vCPUs (Intel Xeon).", "Our DFT code, r²SCAN single point with band energies (4 atoms, 7×7×7 k-mesh, bands at 4 k-points): 7 s on 4 vCPUs (Intel Xeon).", "Our DFT code, r²SCAN DFPT Γ-point phonons, permittivity and Born charges with their ground state (4 atoms, 9×9×9 k-mesh, 14×14×14 k-mesh for the density and further k-points of its own for the field's response): 73 s on 4 vCPUs (AMD EPYC).", "pydefect, finite-size charge corrections, 12 runs: 2 to 3 s each on 4 vCPUs (AMD EPYC), summing to 27 s.", "Its runs, timed or not, include those on the perfect crystal, and any on an element, but not those behind its hull of competing phases."]}}